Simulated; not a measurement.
{"formula": "Li2Mg[B6O7(OH)6]2·2H2O", "space_group": "P-1", "property": "refractive index and optical absorption", "method": {"name": "r²SCAN+rVV10 by independent particles, moved to HSE06's gap, without excitons, local fields, phonons or spin–orbit coupling", "program": "dft", "known_error": "In our tests on 54 crystals with direct gaps over 1.2 eV, it missed the refractive index measured below the gap by 3% on average, while Abbe numbers were about a quarter too high, and absorption near the edge was often only half the measured."}, "notes": ["Local fields would lower the index and the absorption most for light polarised perpendicular to its layers. In our tests on four layered semiconductors, that index less the one within the layers was 0.2 to 0.6 too high, so a large birefringence may be half the real one, and a small one many times too small or of the wrong sign.", "The onsets share the error of HSE06's gap. In our tests on 19 crystals other than halides to which it gave over 6 eV, HSE06 missed the measured gap, mostly an edge of absorption, by 0.65 eV on average, and was usually too narrow.", "The remaining notes are on the crystal's structure and ground state.", "The gap in r²SCAN+rVV10 is typically 20 to 30% too narrow, by our tests."], "structure": {"cell": {"a": 6.881, "b": 9.044, "c": 9.25, "alpha": 70.53, "beta": 87.92, "gamma": 68.82}, "sites": [["Li", "2i", 0.2627, 0.7404, 0.7867], ["Mg", "1a", 0, 0, 0], ["H", "2i", 0.0667, 0.0259, 0.2689], ["H", "2i", 0.1015, 0.2674, 0.1705], ["H", "2i", 0.3025, 0.0474, 0.4324], ["H", "2i", 0.3397, 0.7643, 0.1585], ["H", "2i", 0.3456, 0.0281, 0.0567], ["H", "2i", 0.3588, 0.3806, 0.1638], ["H", "2i", 0.4138, 0.3445, 0.0132], ["H", "2i", 0.4964, 0.56, 0.6138], ["B", "2i", 0.0444, 0.502, 0.8255], ["B", "2i", 0.1094, 0.1133, 0.6531], ["B", "2i", 0.1379, 0.6524, 0.255], ["B", "2i", 0.2223, 0.6894, 0.4946], ["B", "2i", 0.2534, 0.2143, 0.8424], ["B", "2i", 0.4874, 0.0558, 0.6899], ["O", "2i", 0.0338, 0.8144, 0.4821], ["O", "2i", 0.0374, 0.6454, 0.8516], ["O", "2i", 0.0642, 0.9736, 0.7706], ["O", "2i", 0.0852, 0.2468, 0.7245], ["O", "2i", 0.1335, 0.5065, 0.2248], ["O", "2i", 0.2095, 0.7616, 0.125], ["O", "2i", 0.2184, 0.1009, 0.9879], ["O", "2i", 0.2355, 0.3747, 0.8526], ["O", "2i", 0.272, 0.6022, 0.3935], ["O", "2i", 0.3099, 0.0193, 0.3377], ["O", "2i", 0.3232, 0.0536, 0.6144], ["O", "2i", 0.3646, 0.6512, 0.6142], ["O", "2i", 0.4595, 0.1333, 0.7981], ["O", "2i", 0.4705, 0.3112, 0.119]], "relaxed_in": "r²SCAN+rVV10", "starting_structure": "a calculated one from the Materials Project"}, "values": {"refractive_index_at_long_wavelengths": 1.52, "electronic_permittivity": 2.3, "refractive_index_at_589_nm": 1.53, "refractive_index_at_589_nm_by_polarisation": {"at 51° from b": 1.47, "at 35° from c": 1.54, "at 30° from a": 1.56}, "birefringence_at_long_wavelengths": 0.086, "birefringence_at_589_nm": 0.088, "abbe_number": 95, "onset_of_direct_absorption_at_1_per_μm_eV": 8.35, "onset_above_band_gap_eV": 0.39, "onset_of_direct_absorption_at_10_per_μm_eV": 9.64, "direct_absorption_at_589_nm_per_μm": 0, "efficiency_of_an_ideal_solar_cell_0.5_μm_thick_by_direct_absorption_percent": 0.0}, "ground_state": {"method": "r²SCAN+rVV10", "program": "dft", "energy_above_hull_meV_per_atom": 0, "magnetic_order": "none"}, "notes_on_the_results": {"notes": ["Every transition is moved up by 1.37 eV, which makes the least direct gap 8.01 eV, as in HSE06. The band gap in HSE06 is 7.96 eV, and without phonons nothing is absorbed between the two.", "The transition across r²SCAN+rVV10's least direct gap, at Γ, is forbidden or nearly so: its Kane energy 2|p|²/m is under 0.01 eV. The first transition at that point whose mean Kane energy is 1 eV or more lies 0.93 eV higher.", "Direct absorption that is under 1 per μm, but can still matter in a thick piece, begins at the least direct gap of 8.01 eV.", "Some polarisation reaches 1 per μm at 8.26 eV, and at 8.80 eV all of them do, a spread of 0.54 eV. The first polarisation lies at 37° from c and the last at 48° from c, 78° apart.", "Up to 15 eV, the mean ε₂, smoothed, has a peak of 2.2 at 10.9 eV."]}, "run_times": {"this_property": ["HSE06 single point with band energies (59 atoms, 12 k-points, bands at 7 k-points): 51 s on 16 vCPUs (AMD EPYC).", "r²SCAN+rVV10 single point with independent-particle optics, 2 runs (59 atoms, 36 k-points): 41 s (1 k-point for the optics, 103 empty bands) and 12 min (146 empty bands) on 16 vCPUs (AMD EPYC).", "Together these used 3.5 vCPU-hours."]}}